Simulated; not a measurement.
{"formula": "Rb2LiGaF6", "space_group": "R-3m", "property": "phonon spectrum", "method": {"name": "harmonic phonons by finite displacements in r²SCAN", "program": "The DFT code for the forces and phonopy 4.13 for the interpolation, with our own scripts for the force constants and sums", "known_error": "In our tests of r²SCAN on insulators without moments, the highest optical frequency at Γ, without any longitudinal shift, was typically 1.3% from the measured one (91 crystals) and the entropy at 298 K 1.2% (62), with nine in ten within about 6 and 4%, but one soft polar mode was 30% too low."}, "notes": ["The force constants are from frozen waves at 4 distinct wavevectors, on a superlattice that is at least 11 Å across.", "The LO–TO splitting is from Born charges and ε∞ found by perturbation theory with r²SCAN.", "The optical frequencies at Γ are without the shift of the longitudinal modes.", "The sums over the modes are given whether or not the crystal survives to each temperature, and leave out anharmonicity and thermal expansion.", "An instability between the calculated wavevectors could be missed, as could a weak one to a uniform strain.", "The Debye temperature is that of a Debye spectrum with the same mean frequency, and can lie far from the usual one, which rests on the sound waves.", "The dispersion's lines are in the reciprocal axes of the conventional cell, and run from Γ up to the wave that doubles the primitive cell. A point with * is interpolated, which is least sure for the lowest branches, and can make a real mode imaginary. At ζ = 0 the longitudinal modes have their shift for that direction.", "Wavevectors q are in the reciprocal axes of the conventional cell.", "The remaining notes are on the crystal's structure and ground state.", "The gap of a halide in r²SCAN is typically 25 to 35% too narrow, by our tests."], "values": {"has_imaginary_modes": false, "highest_frequency_cm-1": 554, "optical_frequencies_at_gamma_cm-1": [59, 59, 78, 78, 86, 92, 94, 94, 97, 106, 106, 106, 117, 117, 119, 121, 121, 123, 123, 140, 146, 180, 189, 189, 202, 202, 208, 243, 247, 247, 253, 253, 265, 279, 279, 280, 280, 298, 298, 300, 300, 317, 317, 354, 354, 380, 386, 394, 394, 451, 451, 476, 483, 483, 521, 541, 543], "highest_longitudinal_frequency_at_gamma_cm-1": 554, "frequencies_at_zone_boundary_cm-1": {"q = (0, 0, 3/2)": [37, 37, 39, 39, 70, 76, 85, 85, 88, 92, 92, 93, 106, 106, 116, 116, 120, 120, 123, 123, 124, 125, 132, 133, 182, 195, 195, 198, 198, 207, 246, 246, 250, 250, 267, 281, 281, 282, 282, 293, 303, 303, 309, 311, 311, 337, 357, 357, 386, 391, 391, 400, 454, 454, 482, 482, 511, 522, 542, 554], "q = (1/2, 0, 1/2)": [64, 64, 74, 75, 80, 84, 85, 89, 93, 94, 96, 97, 110, 111, 114, 116, 118, 120, 122, 125, 136, 139, 146, 151, 186, 190, 193, 196, 201, 215, 230, 238, 242, 251, 255, 265, 267, 270, 281, 282, 299, 300, 303, 323, 337, 357, 360, 371, 382, 391, 397, 417, 453, 454, 482, 495, 509, 513, 528, 537], "q = (0, 1/2, 1)": [64, 68, 73, 78, 78, 83, 84, 88, 92, 94, 98, 102, 105, 109, 114, 118, 120, 121, 123, 126, 135, 138, 139, 154, 181, 193, 193, 196, 200, 215, 235, 244, 247, 249, 249, 257, 266, 274, 285, 285, 288, 294, 319, 330, 340, 353, 354, 355, 393, 394, 396, 427, 444, 451, 484, 484, 511, 518, 529, 537]}, "dispersion_cm-1": {"(ζ, 0, 0)": {"ζ = 0": [0, 0, 0, 59, 60, 78, 78, 86, 92, 94, 94, 97, 106, 106, 106, 117, 117, 119, 121, 121, 123, 140, 146, 151, 180, 189, 191, 202, 204, 208, 243, 247, 247, 253, 256, 265, 279, 279, 280, 298, 298, 300, 300, 300, 317, 354, 354, 362, 380, 386, 394, 394, 451, 467, 476, 483, 521, 533, 541, 543], "ζ = 3/4*": [44, 50, 62, 65, 79, 82, 87, 87, 93, 95, 95, 99, 99, 109, 112, 114, 118, 119, 125, 126, 131, 131, 135, 143, 186, 191, 193, 196, 201, 211, 240, 243, 251, 255, 259, 262, 272, 275, 282, 283, 297, 301, 306, 318, 329, 346, 357, 372, 374, 389, 391, 415, 454, 464, 480, 482, 514, 522, 534, 539], "ζ = 3/2": [64, 68, 73, 78, 78, 83, 84, 88, 92, 94, 98, 102, 105, 109, 114, 118, 120, 121, 123, 126, 135, 138, 139, 154, 181, 193, 193, 196, 200, 215, 235, 244, 247, 249, 249, 257, 266, 274, 285, 285, 288, 294, 319, 330, 340, 353, 354, 355, 393, 394, 396, 427, 444, 451, 484, 484, 511, 518, 529, 537]}, "(ζ, ζ, 0)": {"ζ = 0": [0, 0, 0, 59, 60, 78, 78, 86, 92, 94, 94, 97, 106, 106, 106, 117, 117, 119, 121, 121, 123, 140, 146, 151, 180, 189, 191, 202, 204, 208, 243, 247, 247, 253, 256, 265, 279, 279, 280, 298, 298, 300, 300, 300, 317, 354, 354, 362, 380, 386, 394, 394, 451, 467, 476, 483, 521, 533, 541, 543], "ζ = 1/3*": [70, 75, 78, 81, 82, 82, 82, 83, 89, 91, 94, 104, 110, 111, 115, 118, 120, 121, 129, 130, 133, 137, 142, 150, 188, 191, 194, 198, 198, 213, 232, 239, 240, 249, 259, 269, 270, 272, 274, 280, 286, 290, 324, 332, 346, 347, 364, 372, 373, 387, 407, 410, 445, 472, 474, 503, 504, 515, 518, 536], "ζ = 1/2": [64, 68, 73, 78, 78, 83, 84, 88, 92, 94, 98, 102, 105, 109, 114, 118, 120, 121, 123, 126, 135, 138, 139, 154, 181, 193, 193, 196, 200, 215, 235, 244, 247, 249, 249, 257, 266, 274, 285, 285, 288, 294, 319, 330, 340, 353, 354, 355, 393, 394, 396, 427, 444, 451, 484, 484, 511, 518, 529, 537]}, "(0, 0, ζ)": {"ζ = 0": [0, 0, 0, 59, 59, 78, 78, 86, 92, 94, 94, 97, 106, 106, 117, 117, 119, 121, 121, 123, 123, 123, 140, 146, 180, 189, 189, 202, 202, 208, 247, 247, 253, 253, 265, 279, 279, 280, 280, 298, 298, 300, 300, 317, 317, 341, 354, 354, 380, 394, 394, 402, 451, 451, 483, 483, 514, 521, 541, 554], "ζ = 3/4*": [20, 20, 41, 52, 52, 82, 82, 85, 91, 94, 94, 94, 106, 106, 117, 117, 120, 120, 121, 123, 123, 124, 137, 139, 181, 191, 191, 201, 201, 208, 246, 246, 251, 251, 266, 280, 280, 281, 281, 295, 300, 300, 306, 315, 315, 339, 355, 355, 383, 392, 392, 401, 453, 453, 482, 482, 512, 522, 542, 554], "ζ = 3/2": [37, 37, 39, 39, 70, 76, 85, 85, 88, 92, 92, 93, 106, 106, 116, 116, 120, 120, 123, 123, 124, 125, 132, 133, 182, 195, 195, 198, 198, 207, 246, 246, 250, 250, 267, 281, 281, 282, 282, 293, 303, 303, 309, 311, 311, 337, 357, 357, 386, 391, 391, 400, 454, 454, 482, 482, 511, 522, 542, 554]}}, "density_of_states": {"bin_width_cm-1": 40, "percent_of_modes": [1, 7, 20, 12, 7, 5, 12, 8, 6, 7, 2, 4, 5, 4]}, "mean_frequency_cm-1": 240, "mean_frequency_by_element_cm-1": {"Rb": 95, "Li": 303, "Ga": 258, "F": 276}, "debye_temperature_of_the_mean_frequency_K": 461, "widest_gap_cm-1": 26, "branch_groups": [{"branches": 24, "range_cm-1": [0, 154], "kinetic_energy_percent": {"Rb": 49, "F": 39, "Ga": 11}}, {"branches": 6, "range_cm-1": [180, 215], "kinetic_energy_percent": {"F": 93}}, {"branches": 22, "range_cm-1": [230, 427], "kinetic_energy_percent": {"F": 68, "Li": 24}}, {"branches": 8, "range_cm-1": [444, 554], "kinetic_energy_percent": {"F": 78, "Ga": 19}}], "zero_point_energy_meV_per_atom": 44.7, "vibrational_free_energy_meV_per_atom": {"50 K": 44, "100 K": 41, "200 K": 26, "298 K": 2, "600 K": -113, "1000 K": -323}, "vibrational_entropy_J_per_K_mol_atoms": {"50 K": 2.7, "100 K": 8.8, "200 K": 19.6, "298 K": 27.8, "600 K": 44.0, "1000 K": 56.4}, "isochoric_heat_capacity_J_per_K_mol_atoms": {"50 K": 5.6, "100 K": 12.1, "200 K": 19.0, "298 K": 21.8, "600 K": 24.1, "1000 K": 24.6}, "isochoric_specific_heat_at_298_K_J_per_g_K": 0.602, "mean_on_site_force_constant_N_per_m": {"Rb": 51, "Li": 40, "Ga": 378, "F": 106}, "rms_displacement_along_one_axis_at_298_K_Å": {"Rb": 0.113, "Li": 0.14, "Ga": 0.087, "F": 0.12}, "rms_displacement_along_one_axis_at_0_K_Å": {"Rb": 0.048, "Li": 0.095, "Ga": 0.039, "F": 0.066}, "rms_displacement_by_axis_at_298_K_Å": {"Rb": {"c": 0.119, "perpendicular to c": 0.11}, "Li": {"c": 0.127, "perpendicular to c": 0.147}, "Ga": {"c": 0.082, "perpendicular to c": 0.09}, "F": {"c": 0.122, "perpendicular to c": 0.119}}}, "structure": {"cell": {"a": 5.839, "c": 28.397}, "sites": [["Rb", "6c", 0, 0, 0.1275], ["Rb", "6c", 0, 0, 0.2833], ["Li", "6c", 0, 0, 0.4039], ["Ga", "3a", 0, 0, 0], ["Ga", "3b", 0, 0, 0.5], ["F", "18h", 0.1481, 0.8519, 0.4593], ["F", "18h", 0.1559, 0.8441, 0.0381]], "relaxed_in": "r²SCAN", "starting_structure": "a measured one from the Crystallography Open Database"}, "ground_state": {"method": "r²SCAN", "program": "dft", "energy_above_hull_meV_per_atom": 0, "magnetic_order": "none"}, "notes_on_the_results": {"notes": ["The zone's boundary is listed only where a wave doubles the cell. The softest mode there has 50% of its kinetic energy on Rb, 30% on F and 20% on Ga, and moves the atoms mostly perpendicular to c."]}, "run_times": {"this_property": ["r²SCAN single point, 19 runs (20 atoms, 32 k-points): 10 to 20 s each on 4 vCPUs, summing to 5.2 min.", "r²SCAN single point, 46 runs (40 atoms, 16 k-points): 8 to 15 s each on 16 vCPUs (AMD EPYC), summing to 9.1 min.", "r²SCAN DFPT permittivity and Born charges with their ground state (20 atoms, 32 k-points, further k-points of its own for the field's response): 17 s on 4 vCPUs (AMD EPYC 9R45).", "phonopy, phonon spectrum and thermal properties from given force constants (20 atoms): 6 s on 4 vCPUs (AMD EPYC).", "phonopy, phonon density of states from given force constants (20 atoms): 4 s on 4 vCPUs (AMD EPYC).", "phonopy, phonon dispersion from given force constants (20 atoms): 2 s on 4 vCPUs (AMD EPYC).", "Together these used 2.8 vCPU-hours."]}}